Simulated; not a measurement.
{"formula": "ZnSn2F6", "space_group": "P2_1/c", "property": "effective masses", "method": {"name": "r²SCAN without spin–orbit coupling or phonons, as the bare bands' conductivity masses, averaged over each edge's carriers at 300 K", "program": "The DFT code and BoltzTraP2 26.3.1", "known_error": "In our tests against HSE06 with spin–orbit coupling, r²SCAN's mean masses were 8% off for the electrons of 12 semiconductors and 13% off for the holes of nine, which were mostly too light."}, "notes": ["A carrier's mass is the harmonic mean over directions.", "The distance to the next band is the least at one k-point, among the states within 0.1 eV of the edge.", "Spin–orbit coupling on its heavy atoms can change the masses markedly.", "Coordinates of k are in the reciprocal axes of the conventional cell.", "The remaining notes are on the crystal's structure and ground state.", "The gap of a halide in r²SCAN is typically 25 to 35% too narrow, by our tests."], "values": {"electron_mass_mₑ": 1.3, "electron_masses_by_direction_mₑ": {"along b": 0.98, "at 18° from a": 1.2, "at 18° from the normal to the ab plane": 2.3}, "electron_density_of_states_mass_mₑ": 2.4, "effective_density_of_conduction_states_at_300_K_per_cm3": 9.4e+19, "conduction_bottom_at": "zone-boundary point k = (0.5, 0.5, −0.5)", "distance_to_the_next_conduction_band_eV": 0.0, "hole_mass_mₑ": 2.4, "hole_masses_by_direction_mₑ": {"at 5° from the normal to the ab plane": 1.1, "along b": 4.1, "at 5° from a": 8.5}, "hole_density_of_states_mass_mₑ": 4.8, "effective_density_of_valence_states_at_300_K_per_cm3": 2.6e+20, "valence_top_at": "zone-boundary point k = (0, 0.5, 0)", "distance_to_the_next_valence_band_eV": 0.0}, "structure": {"cell": {"a": 5.561, "b": 7.785, "c": 9.165, "beta": 124.12}, "sites": [["Zn", "2a", 0, 0, 0], ["Sn", "4e", 0.2749, 0.1281, 0.7435], ["F", "4e", 0.1853, 0.11, 0.2384], ["F", "4e", 0.2889, 0.6965, 0.6062], ["F", "4e", 0.2969, 0.1322, 0.9807]], "relaxed_in": "r²SCAN", "starting_structure": "a calculated one from the Alexandria database"}, "ground_state": {"method": "r²SCAN", "program": "dft", "energy_above_hull_meV_per_atom": 19, "magnetic_order": "none"}, "notes_on_the_results": {"notes": ["Two bands meet at the conduction bottom.", "Two bands meet at the valence top."]}, "run_times": {"this_property": ["r²SCAN single point with band energies, 6 runs (18 atoms, 36 k-points): from 8 s (bands at 53 k-points) to 21 s (bands at 320 k-points) on 16 vCPUs (AMD EPYC), summing to 99 s.", "r²SCAN single point with band energies (18 atoms, 36 k-points, bands at 1 k-point): 10 s on 4 vCPUs (AMD EPYC).", "BoltzTraP2, band interpolation and Boltzmann transport (18 atoms, 5 bands, 602 irreducible k-points): 19 s on 4 vCPUs (AMD EPYC).", "Together these used 28 vCPU-minutes."]}}